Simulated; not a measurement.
{"property": "capture of carriers at a defect's level", "host": "wurtzite AlN", "formula": "AlN", "space_group": "P6_3mc", "defect": "Ca on a site of Al next to Zr on a site of Al", "symbol": "Ca_Al–Zr_Al", "level": "(+2/+1)", "series": ["Capture at the levels of Ca_Al–Zr_Al in wurtzite AlN", "Capture at the (+2/+1) level of Ca_Al in wurtzite AlN, alone and with a neighbouring defect", "Capture at the (+2/+1) level of Zr_Al in wurtzite AlN, alone and with a neighbouring defect"], "method": "Every value is calculated by DFT, and not measured, in our plane-wave PAW DFT code. Each is under its method's name: the screened hybrid HSE06; DD-r²SCAN, which is r²SCAN with a share of 1/ε∞ = 0.236 of unscreened exact exchange; the middle-range hybrid HISS; or plain r²SCAN, whose gap is too narrow. The cell has 160 sites, on r²SCAN's lattice, with one mean-value k-point and smooth cutoffs centred on 480 eV (HSE06 and HISS) and 510 eV (DD-r²SCAN and r²SCAN). Each charge's start came from a search of many sites, shapes and spins in r²SCAN and HSE06, on an earlier build. HSE06 relaxed those starts. To find two states that a downhill path joins, one charge's structure is then given the other charge and relaxed. Each method relaxed both states at those spins, and followed each along the line through the minima, with closed shells kept unpolarised. Lower electronic states were searched for at both minima's structures, and not at the other points. The points take a looser SCF tolerance than the default, which moved a test's energy by under 0.2 meV. Where the carrier leaves its orbital on the defect, the difference of the two curves is extended as a straight line. Levels have Kumagai and Oba's correction (Phys. Rev. B 89, 195205), and count from that method's own band edges. The ions beyond the cell are added, as a second vibration that a point charge displaces, to the relaxation energies, Huang–Rhys factors, light, barriers and cross-sections. Cross-sections follow Alkauskas, Yan and Van de Walle (Phys. Rev. B 90, 075202), on each method's anharmonic curves. All take HSE06's electron–phonon coupling with the bands within 26 meV of the edge, uncorrected for the cell's charge, and a point charge's Sommerfeld factor at HSE06's harmonic mean mass. That analysis is by our own code. There is no spin–orbit coupling, dispersion term, vibrational entropy or narrowing of the gap by vibrations.", "lab_check": {"result": "This kind missed most of the marks that were set before it was compared with measurements. Only its levels passed. The figures are HSE06's, mostly for Si, Ge and GaN, and no gate oxide or silicon nitride was checked.", "levels": "Passed in HSE06 and DD-r²SCAN, and missed in the other two. 55 of 57 were found, and missed by 0.13 eV on average (10% of the gap), and by up to 0.67. DD-r²SCAN's missed by 0.13, HISS's by 0.18 and r²SCAN's by 0.28. Differences within a host missed by 0.14 eV, which is 90% of their mean size, though those over 0.2 eV had the right sign in 93% of pairs. The only three in oxides (Ga₂O₃ and ZnO) were all about 0.4 eV too shallow (34 to 71% of their depth). HSE06's gaps of GaN and AlN are 8% too narrow, and the other hybrids' 5 to 16% too wide. Oxides' gaps may be further off.", "relaxation_energies": "Missed. 20 were too large by 0.17 eV on average (53% of the measured mean), as an offset and not a factor, and the other hybrids' were larger still. In GaN about 0.07 eV of that comes from how the measured ones are defined. Changes within a host were good to 28%, and those over 0.1 eV had the right sign in 96% of pairs. Ten phonon energies were 37% too low, largely as they leave out the ions beyond the cell.", "light": "Missed. All 16 energies were too low, by 0.45 eV on average (17%; DD-r²SCAN's missed by 12% and HISS's by 11%) and by up to 1.3 in ZnO, though changes over 0.2 eV within a host all had the right sign. Ten widths in GaN were within 11% on average, but their order was unreliable.", "cross_sections": "Missed badly. 30 of 44 got a value. The 16 that release under three times their relaxation energy were off by a median factor of 10, and by up to 10⁵. The other 14 were off by a median factor of about 6,000, and by up to 10¹⁰ or more, nearly all too low, as were all 7 at attractive centres.", "barriers": "Missed. The cross-sections' own had a value for only 11, which missed by 0.02 eV on average, or as much as their size. Of the 16 classical barriers on the curves, 8 were under 0.1 eV, and the rest were 0.12 to 2.3 eV. So a high barrier or a small cross-section here doesn't show that the real capture is slow."}, "known_error": "A random sample, of 69 levels of 25 defects, was repeated in HSE06 in a cell about twice as large, at one k-point. In gaps over 2 eV the levels moved by 0.3% of the gap on average, the relaxation energies by 1.5% of their mean and the barriers by 5% of theirs. In narrower gaps those were 1.3%, 7% and 27%, the last mostly in a few cases. Cross-sections typically moved under twofold, but at worst by over 10⁵ (in Ge). By the later, fuller set of those repeats, about one in nine distances between the minima, and one in seven Huang–Rhys factors, moved by 10% or more. Searching 26 crossings in all coordinates changed their barriers by about 20% of their mean, and lowered 5 by over 0.1 eV. In a small cell, VASP's HSE06 repeated 172 sums of the two relaxation energies to 0.3% of their mean in the wider gaps, and to 0.5% in the narrower. In one more it ended in another electronic state, and was 55% higher. A barrier that rests on an extended curve is rough. Searching 61 defects again, with three times the random moves, found a lower state at 7 of their 183 stable charges (4%).", "definitions": "Q is the mass-weighted distance along the straight line from the higher charge's minimum (x = 0) to the lower's (x = 1). A charge's relaxation energy is its energy at the other's structure above its own minimum. Its phonon energy is from the cell's curvature along Q about that minimum, and its Huang–Rhys factor counts the phonons in its relaxation. A barrier on the curves is the least classical energy at which the two states meet, with the carrier at its band's edge. Tunnelling or a crossing off the line can make a real activation energy far lower, and a repulsive centre's field adds to it. Marcus's is (released − λ)²/4λ, for the mean relaxation energy λ, where the two are within twofold. A capture is inverted if it releases more than the final charge's relaxation energy. Light's energies are vertical ones, between the level and that band's edge. They're given where they lie in the gap and both charges keep the carrier on the defect, and don't show that it glows. A width is at half height, for a Gaussian. It takes one vibration along the line for all those in the cell, and so is narrower than they would give wherever soft and stiff ones both take part. A cross-section is for direct capture by many phonons alone, into one final structure, and is the coefficient over √(3kT/m), with the density-of-states mass. It leaves out capture through excited or hydrogen-like states, other vibrations, Auger capture and light, so a real one can be far larger. The carrier is taken to be in its band, though many oxides trap holes by themselves. A host's atom between the sites, with an empty site beside it, has sometimes just swung aside by about 1 Å, with its bonds whole. A small v is a vacancy.", "notes_with_values_in_HSE06_unless_they_name_another_method": ["Some of these results are doubtful; see the notes after them."], "band_gap_eV": {"HSE06": 5.59, "DD-r²SCAN": 6.65, "HISS": 6.62, "r²SCAN": 4.91}, "level_above_valence_band_eV": {"HSE06": 0.16, "DD-r²SCAN": 0.69, "HISS": 0.6, "r²SCAN": -0.32}, "distance_between_the_minima_u½Å": {"HSE06": 1.41, "DD-r²SCAN": 1.44, "HISS": 1.46, "r²SCAN": 1.09}, "longest_move_of_an_atom_Å": {"HSE06": 0.14, "DD-r²SCAN": 0.14, "HISS": 0.14, "r²SCAN": 0.1}, "part_of_each_relaxation_energy_from_ions_beyond_the_cell_eV": 0.2, "states": [{"charge": 2, "net_spin_μB": 2, "structure_in_HSE06": "One Ca lies on a 4-fold site of Al, with 5 N at 2.18 to 2.71 Å. One Zr lies on a 4-fold site of Al, with 4 N at 2.00 to 2.07 Å. Those two atoms are 3.29 Å apart.", "relaxation_is_a_rough_one_from_an_extended_curve_in": "r²SCAN", "relaxation_energy_eV": {"HSE06": 0.71, "DD-r²SCAN": 0.83, "HISS": 0.89, "r²SCAN": 0.46}, "phonon_energy_meV": {"HSE06": 48, "DD-r²SCAN": 50, "HISS": 52, "r²SCAN": 47}, "Huang_Rhys_factor": {"HSE06": 12.0, "DD-r²SCAN": 14.0, "HISS": 15.0, "r²SCAN": 7.3}}, {"charge": 1, "net_spin_μB": 1, "structure_in_HSE06": "One Ca lies on a 4-fold site of Al, with 5 N at 2.15 to 2.77 Å. One Zr lies on a 4-fold site of Al, with 4 N at 1.98 to 2.07 Å. Those two atoms are 3.26 Å apart.", "relaxation_energy_eV": {"HSE06": 0.67, "DD-r²SCAN": 0.85, "HISS": 0.92, "r²SCAN": 0.47}, "phonon_energy_meV": {"HSE06": 51, "DD-r²SCAN": 53, "HISS": 55, "r²SCAN": 47}, "Huang_Rhys_factor": {"HSE06": 11.0, "DD-r²SCAN": 14.0, "HISS": 15.0, "r²SCAN": 7.4}}], "electron_capture": {"reaction": "Ca_Al–Zr_Al(+2) + e⁻ → Ca_Al–Zr_Al(+1)", "centre": "attractive", "energy_released_eV": {"HSE06": 5.43, "DD-r²SCAN": 5.95, "HISS": 6.02, "r²SCAN": 5.22}, "barrier_rests_on_an_extended_curve_in": "DD-r²SCAN, HISS and r²SCAN", "barrier_on_the_curves_eV": {"HSE06": "not found, as the level stops moving", "DD-r²SCAN": "over 2.5", "HISS": "over 2.5", "r²SCAN": "over 2.5"}, "Marcus's_barrier_eV": {"HSE06": "over 2.5", "DD-r²SCAN": "over 2.5", "HISS": "over 2.5", "r²SCAN": "over 2.5"}, "emitted_light_eV": {"HSE06": 4.76, "DD-r²SCAN": 5.11, "HISS": 5.1, "r²SCAN": 4.75}, "its_width_at_0_K_eV": {"HSE06": 0.41, "DD-r²SCAN": 0.52, "HISS": 0.57, "r²SCAN": 0.42}, "doubts_on_the_cross_section": "An attractive centre often captures much faster through its hydrogen-like states.", "direct_multiphonon_cross_section_at_300_K_cm²": {"DD-r²SCAN": "under 1e-24", "HISS": "under 1e-24", "r²SCAN": "under 1e-24"}, "in_HSE06": {"coupling_eV_per_u½Å": 0.013, "coupling_taken_at": "Ca_Al–Zr_Al(+1)", "Sommerfeld_factor_at_300_K": 22.0}}, "hole_capture": {"reaction": "Ca_Al–Zr_Al(+1) + h⁺ → Ca_Al–Zr_Al(+2)", "centre": "repulsive", "energy_released_eV": {"HSE06": 0.16, "DD-r²SCAN": 0.69, "HISS": 0.6, "r²SCAN": -0.32}, "barrier_on_the_curves_eV": {"DD-r²SCAN": 0.01, "HISS": 0.03}, "Marcus's_barrier_eV": {"HSE06": 0.1, "DD-r²SCAN": 0.01, "HISS": 0.03, "r²SCAN": 0.33}, "absorbed_light_that_frees_the_carrier_eV": {"HSE06": 0.83, "DD-r²SCAN": 1.54, "HISS": 1.52, "r²SCAN": 0.15}, "doubts_on_the_cross_section": "With the coupling at Ca_Al–Zr_Al(+1) instead, HSE06 gives 3.9e-22 cm².", "direct_multiphonon_cross_section_at_300_K_cm²": {"HSE06": 8e-21, "DD-r²SCAN": 4.5e-19, "HISS": 2.2e-19}, "its_range_among_the_hybrids_in_decades": 1.8, "in_HSE06": {"coupling_eV_per_u½Å": 0.0093, "coupling_taken_at": "Ca_Al–Zr_Al(+2)", "Sommerfeld_factor_at_300_K": 0.0011, "coefficient_at_300_K_cm³_per_s": 7.4e-14, "cross_section_cm²": {"150 K": 4e-22, "450 K": 4.1e-20}, "its_activation_energy_near_300_K_eV": 0.11}}, "agreement_between_methods": {"the_level_lies": {"in the gap's lower half": "HSE06, DD-r²SCAN and HISS", "outside the gap": "r²SCAN"}, "the_lower_barrier_on_the_curves_is": {"the hole's": "DD-r²SCAN, HISS and r²SCAN"}, "the_electron's_capture_is": {"inverted": "HSE06, DD-r²SCAN, HISS and r²SCAN"}, "the_hole's_capture_is": {"not inverted": "HSE06, DD-r²SCAN, HISS and r²SCAN"}, "range_of_λ_among_the_hybrids_as_percent_of_its_mean": 27}, "atoms_in_HSE06": {"orbital_that_takes_the_carrier": "By Löwdin's projections at x = 0.5 and one k-point, which can make like atoms differ, it has 59% on N6 (mostly p), 6% on N9 (mostly p), 6% on N10 (mostly p) and 5% on Ca1 (mostly d), and 4% on the half of the atoms that is furthest from the defect.", "bonds_and_near_distances_that_change_most_Å_from_+2_to_+1": ["Al1–N6 1.945 → 1.844", "Al3–N6 1.903 → 1.825", "N6–Al2 1.904 → 1.829", "N8–Ca1 2.708 → 2.765", "N6–Ca1 2.201 → 2.149", "Al1–N8 1.902 → 1.942"], "columns": "atom | place at x = 0, in Å from the defect's middle | move to x = 1, in Å | moments at x = 0 and 1, in μB | Bader charges likewise", "nearest_atoms": ["Ca1 | -0.85 0.49 -1.32 | 0.06 0.06 0.04 | 0.14 0.07 | 1.46 1.44", "Zr1 | 0.85 -0.49 1.32 | 0.01 -0.01 0.01 | 0.00 0.00 | 2.35 2.34", "N1 | -0.84 0.49 0.93 | 0.02 0.00 0.05 | 0.00 0.00 | -2.14 -2.13", "N2 | 2.54 0.50 0.77 | 0.00 0.00 0.00 | 0.00 0.00 | -2.27 -2.28", "N3 | 0.83 -2.46 0.77 | 0.00 -0.01 0.00 | 0.00 0.00 | -2.27 -2.28", "N4 | 0.84 -0.49 3.39 | 0.00 -0.01 0.01 | 0.00 0.00 | -2.28 -2.28", "N5 | 1.02 -0.59 -1.64 | 0.02 -0.01 -0.01 | 0.02 0.01 | -2.36 -2.38", "N6 | -2.63 -0.70 -1.81 | 0.12 0.06 0.05 | 0.65 0.02 | -1.79 -2.37", "N7 | -0.71 2.64 -1.80 | 0.00 0.04 -0.01 | 0.65 0.65 | -1.79 -1.79", "N8 | -0.72 0.42 -4.03 | 0.01 0.01 -0.02 | 0.02 0.01 | -2.46 -2.46", "Al1 | -2.34 -0.53 -3.72 | 0.00 0.00 0.13 | 0.02 0.00 | 2.48 2.48", "Al2 | -3.96 0.44 -1.04 | 0.07 -0.07 -0.05 | 0.02 0.00 | 2.48 2.48", "Al3 | -2.30 -2.41 -1.05 | -0.01 0.09 -0.04 | 0.02 0.00 | 2.48 2.49", "N9 | -5.41 -0.50 -1.69 | -0.02 0.01 0.01 | 0.06 0.00 | -2.44 -2.48", "N10 | -3.86 -3.21 -1.67 | -0.01 -0.02 0.01 | 0.05 0.00 | -2.44 -2.48"]}, "curves_in_HSE06": {"columns": "x | Q in u½Å | the cell's energy in eV above its own minimum, of Ca_Al–Zr_Al(+2) | of Ca_Al–Zr_Al(+1). Brackets mark a point that the curve leaves out, as one charge's electrons are changing their state there or before it, and a dash one that wasn't obtained.", "points": ["-2.27 | -3.19 | 2.574 | –", "-1.64 | -2.31 | 1.388 | –", "-1.06 | -1.49 | 0.593 | (1.276)", "-0.51 | -0.72 | 0.140 | 0.758", "0.00 | 0.00 | 0.000 | 0.471", "0.25 | 0.35 | 0.034 | 0.304", "0.50 | 0.70 | 0.134 | 0.144", "0.75 | 1.06 | 0.297 | 0.037", "1.00 | 1.41 | 0.511 | 0.000", "1.49 | 2.10 | (0.931) | 0.150", "1.97 | 2.78 | – | 0.608", "2.46 | 3.47 | – | 1.406", "2.97 | 4.19 | – | 2.605"]}, "host_crystal": {"primitive_cell_Å": ["3.1071 0.0000 0.0000", "-1.5536 2.6908 0.0000", "0.0000 0.0000 4.9789"], "supercell_matrix": [[-4, 0, 0], [1, -2, 2], [2, 5, 0]], "nearest_image_Å": 12.4, "means_over_directions_in_r²SCAN": {"optical_permittivity": 4.24, "static_permittivity": 8.23, "mean_longitudinal_optical_phonon_meV": 113}, "masses_of_one_band_and_valley_in_HSE06": {"electron": {"density_of_states": 0.3, "harmonic_mean": 0.3}, "hole": {"density_of_states": 1.6, "harmonic_mean": 0.64}}}, "notes_on_the_results": {"notes_with_values_in_HSE06_unless_they_name_another_method": ["In the search for starts this pair at +2 lay above its separated parts at every Fermi level, so there it isn't bound, and would last only while they can't move.", "In HSE06 the level stops moving along the line before it reaches the conduction band. An excited state, which an extended curve may follow, or other motions could still take it there, so this doesn't show that electrons are captured slowly.", "In HSE06 the carrier moves to other atoms on the way to the conduction band, and the curves follow it. Its first orbital might still reach the band.", "In r²SCAN the level lies outside the gap, so one of the two charges would give up its carrier to a band."]}, "run_times": ["HSE06 relaxation and search for lower electronic states in our DFT code, 3 runs (160 atoms): 20 to 28 s each on one H100.", "HSE06 in our DFT code: both charges' relaxations, the points of both curves, and the searches for lower electronic states (160 atoms): 146 s on one H100.", "HSE06 relaxation of the perfect supercell, and band edges in the primitive cell, in our DFT code (160 atoms): 16 s on one H200.", "HSE06 electron–phonon couplings with the band edges in our DFT code (160 atoms): 120 s on one H100.", "DD-r²SCAN in our DFT code: both charges' relaxations, the points of both curves, and the searches for lower electronic states (160 atoms): 225 s on one H100.", "DD-r²SCAN relaxation of the perfect supercell, and band edges in the primitive cell, in our DFT code (160 atoms): 17 s on one H200.", "HISS in our DFT code: both charges' relaxations, the points of both curves, and the searches for lower electronic states (160 atoms): 216 s on one H100.", "HISS relaxation of the perfect supercell, and band edges in the primitive cell, in our DFT code (160 atoms): 34 s on one H200.", "r²SCAN in our DFT code: both charges' relaxations, the points of both curves, and the searches for lower electronic states (160 atoms): 859 s on 32 vCPUs (Intel Xeon 6975P-C).", "r²SCAN relaxation of the perfect supercell, and band edges in the primitive cell, in our DFT code (160 atoms): 12 s on one H200."]}